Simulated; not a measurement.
{"formula": "Fr2NiBr5", "space_group": "I4mm", "property": "relaxed structure and formation energy", "method": {"name": "r²SCAN+U+rVV10 (U = 2.4 eV on Ni)", "program": "dft", "known_error": "On oxides and halides with a U in our tests, it missed measured formation enthalpies by 0.03 eV per atom and volumes by 2% on average."}, "notes": ["DFT took every step of the relaxation. No distortion of lower symmetry was looked for, except any that an order of spins or orbitals brings, so the crystal may be unstable against one.", "The values with spin–orbit coupling rest on a further run, with no atom moved and the spins started along c. All the others leave it out.", "The hull is built from a list of measured and predicted phases of these elements, in the same method. Most of those were relaxed by a learned potential and then loosely by DFT, which in a few left the potential's cell as it was.", "The energies of the metals with a U, and of O₂, F₂ and Cl₂, each have a shift that is fitted to measured formation enthalpies.", "A label such as Br1 counts that element's sites, in the structure's order.", "The formation energy is relative to bcc Fr (a calculated form, as the solid has never been made), Ni's fitted energy and solid Br₂.", "Our list of phases has no other structure of this formula, so none was compared.", "Nearly all the compounds of Fr from which the hull is built are copies of like elements' compounds, so a missing competing phase is likelier than usual.", "Francium has no stable isotope, so this crystal is radioactive.", "In our tests on five chlorides and bromides, the gap in r²SCAN with a U was up to 1.5 eV too narrow.", "With spin–orbit coupling a gap in r²SCAN+U+rVV10 is usually too narrow, so it needn't be nearer the real one than the gap without.", "r²SCAN+U+rVV10 can choose the wrong magnetic order, or give one to a crystal that really has none."], "caution": "Some of these results are doubtful; see the notes after them.", "values": {"formation_energy_eV_per_atom": -1.189, "energy_above_hull_meV_per_atom": 106, "band_gap_eV": 0.26, "gap_is_direct": false, "least_direct_gap_eV": 0.49, "density_g_per_cm3": 5.0, "volume_Å3_per_atom": 37.53, "magnetic_order": "ferromagnetic", "kind_of_order_is_decided_in_this_method": true, "net_moment_μB_per_formula_unit": 1.0, "formation_energy_with_spin_orbit_eV_per_atom": -1.188, "band_gap_with_spin_orbit_eV": 0.13, "dimensions_of_bonding": 3, "is_polar": true, "nearest_neighbours_Å": {"Ni–Br": 2.41, "Fr–Br": 3.74}, "neighbours": {"Fr": "10 Br (4 at 3.74, 4 at 3.76 and 2 at 3.80 Å)", "Ni": "5 Br (4 at 2.41 and 1 at 2.47 Å) [NiBr₅ square pyramid]", "Br1": "1 Ni at 2.47 Å and 4 Fr at 3.80 Å", "Br2": "1 Ni at 2.41 Å and 4 Fr (2 at 3.74 and 2 at 3.76 Å)"}, "lowest_mixture_of_other_formulas": [{"formula": "FrNiBr3", "space_group": "P6_3/mmc", "share_of_atoms": 0.625, "formation_energy_eV_per_atom": -1.247, "structure_is_by_analogy": true}, {"formula": "FrBr3", "space_group": "Pnma", "share_of_atoms": 0.25, "formation_energy_eV_per_atom": -1.066, "structure_is_by_analogy": true}, {"formula": "FrBr", "space_group": "Pm-3m", "share_of_atoms": 0.125, "formation_energy_eV_per_atom": -1.992, "structure_is_by_analogy": true}], "energy_above_that_mixture_meV_per_atom": 106}, "structure": {"cell": {"a": 7.588, "c": 10.429}, "sites": [["Fr", "4b", 0, 0.5, 0], ["Ni", "2a", 0, 0, 0.2153], ["Br", "2a", 0, 0, 0.9782], ["Br", "8c", 0.2221, 0.2221, 0.2513]], "relaxed_in": "r²SCAN+U+rVV10 (U = 2.4 eV on Ni)", "before_relaxation": {"source": "a guess, made by putting other elements into another crystal's structure, with its cell estimated from like compounds, by learned potentials and a fit to DFT's volumes", "space_group": "I4mm", "cell": {"a": 7.748, "c": 10.406}, "sites": [["Fr", "4b", 0, 0.5, 0], ["Ni", "2a", 0, 0, 0.2205], ["Br", "2a", 0, 0, 0.9805], ["Br", "8c", 0.2178, 0.2178, 0.2511]]}}, "notes_on_the_results": {"notes": ["The relaxed crystal is itself among the listed phases, one built by analogy with a form of Cs₂NiBr₅.", "Occupations of the d shells' natural orbitals, out of 1 for each spin, with U = 2.4 eV on Ni: Ni, majority 1.00 × 3, 0.99, 0.85 and minority 1.00 × 3, 0.37, 0.21.", "The electrons with a U may settle in several states, and this is the lowest that a search found in this cell.", "The band gap is indirect, from Γ to the zone-boundary point k = (0.5, 0.5, 0.5). Both edges of the gap belong to the majority spin. The least direct gap within one spin lies at the zone-boundary point k = (0.5, 0.5, 0). Here k is in the reciprocal axes of the conventional cell."]}, "run_times": {"relaxation_and_ground_state": ["r²SCAN+U+rVV10 single point, 9 runs: from 37 s (8 atoms, 16 k-points, spin-polarised, light settings) to 2.2 min (16 atoms, 32 k-points, spin-polarised, light settings) on 4 vCPUs (Intel Xeon), summing to 11 min.", "r²SCAN+U+rVV10 single point, 2 runs (spin-polarised, light settings): 27 s (16 atoms, 32 k-points) and 51 s (32 atoms, 16 k-points) on 16 vCPUs (Intel Xeon).", "r²SCAN+U+rVV10 search for the lowest filling of the orbitals, 2 runs (8 atoms, 2×2×2 k-mesh, spin-polarised, light settings): 33 to 70 s each on 4 vCPUs (Intel Xeon).", "r²SCAN+U+rVV10 relaxation, 5 runs (spin-polarised): from 29 s (8 atoms, 5×5×5 k-mesh, 2 steps) to 29 min (32 atoms, 64 k-points, 3 steps) on 16 vCPUs, summing to 38 min.", "r²SCAN+U+rVV10 single point with band energies, 2 runs (8 atoms, 256 k-points, spin-polarised): 33 s (bands at 44 k-points) and 47 s (bands at 59 k-points) on 16 vCPUs (AMD EPYC).", "r²SCAN+U+rVV10 single point with band energies (8 atoms, 75 k-points, bands at 12 k-points, spin-polarised): 2.3 min on 4 vCPUs (Intel Xeon).", "r²SCAN+U+rVV10+SOC single point with band energies, 2 runs (8 atoms, 75 k-points): 1.8 min (bands at 12 k-points) and 3.2 min (with a search for the band edges over many further k-points) on 16 vCPUs (Intel Xeon).", "Together these used 13 vCPU-hours."]}}